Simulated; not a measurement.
{"formula": "C6H5AgN2O2S", "space_group": "P2_12_12_1", "property": "electric field gradients and quadrupole couplings", "method": {"name": "r²SCAN+rVV10", "program": "dft", "known_error": "In our tests on 74 crystals, 83 quadrupole couplings of various elements lay typically 10% from the measured ones, and within 25% four times in five, though small ones can be far off."}, "notes": ["The gradients are for atoms at rest. Vzz is the tensor's principal value of largest size. A coupling is the size of eQVzz/h, for the isotope's tabulated quadrupole moment Q (Stone, IAEA, INDC(NDS)-0833, 2021). A site's number counts its element's sites in the structure's order.", "Our tests had no ²H, and no ¹⁴N in a molecule. Where water or a CH₃, NH₃ or NH₄ group turns, a measured coupling is an average, and can be far smaller.", "The remaining notes are on the crystal's structure and ground state.", "r²SCAN+rVV10 puts Cu's and Ag's filled d levels too high, so such a compound's gap is typically 0.6 to 1.1 eV too narrow, and can close."], "caution": "Some of these results are doubtful; see the notes after them.", "values": {"sites": {"Ag": {"Vzz_1e21_V_per_m2": 11.2, "asymmetry": 0.91}, "C1": {"Vzz_1e21_V_per_m2": 4.08, "asymmetry": 0.56}, "C2": {"Vzz_1e21_V_per_m2": 2.82, "asymmetry": 0.18}, "C3": {"Vzz_1e21_V_per_m2": 3.58, "asymmetry": 0.18}, "C4": {"Vzz_1e21_V_per_m2": 1.92, "asymmetry": 0.27}, "C5": {"Vzz_1e21_V_per_m2": 2.6, "asymmetry": 0.05}, "C6": {"Vzz_1e21_V_per_m2": 3.88, "asymmetry": 0.71}, "O1": {"Vzz_1e21_V_per_m2": -13.4, "asymmetry": 0.37, "isotope": "17O", "quadrupole_coupling_size_MHz": 8.31, "highest_NQR_line_MHz": 2.43}, "O2": {"Vzz_1e21_V_per_m2": -10.2, "asymmetry": 0.86, "isotope": "17O", "quadrupole_coupling_size_MHz": 6.3, "highest_NQR_line_MHz": 1.7}, "N1": {"Vzz_1e21_V_per_m2": -6.83, "asymmetry": 0.02, "Vzz_axis": "at 57° to its shortest bond (to C)", "isotope": "14N", "quadrupole_coupling_size_MHz": 3.38, "highest_NQR_line_MHz": 2.55}, "N2": {"Vzz_1e21_V_per_m2": -9.27, "asymmetry": 0.13, "Vzz_axis": "at 57° to its shortest bond (to C)", "isotope": "14N", "quadrupole_coupling_size_MHz": 4.58, "highest_NQR_line_MHz": 3.58}, "H1": {"Vzz_1e21_V_per_m2": 2.75, "asymmetry": 0.06, "isotope": "2H", "quadrupole_coupling_size_MHz": 0.19, "highest_NQR_line_MHz": 0.145}, "H2": {"Vzz_1e21_V_per_m2": 2.83, "asymmetry": 0.05, "isotope": "2H", "quadrupole_coupling_size_MHz": 0.195, "highest_NQR_line_MHz": 0.149}, "H3": {"Vzz_1e21_V_per_m2": 2.68, "asymmetry": 0.05, "isotope": "2H", "quadrupole_coupling_size_MHz": 0.185, "highest_NQR_line_MHz": 0.141}, "H4": {"Vzz_1e21_V_per_m2": 2.65, "asymmetry": 0.04, "isotope": "2H", "quadrupole_coupling_size_MHz": 0.183, "highest_NQR_line_MHz": 0.139}, "H5": {"Vzz_1e21_V_per_m2": 2.88, "asymmetry": 0.06, "isotope": "2H", "quadrupole_coupling_size_MHz": 0.199, "highest_NQR_line_MHz": 0.152}, "S": {"Vzz_1e21_V_per_m2": -19.8, "asymmetry": 0.92, "isotope": "33S", "quadrupole_coupling_size_MHz": 33.2, "highest_NQR_line_MHz": 18.8}}}, "structure": {"cell": {"a": 4.956, "b": 7.248, "c": 19.721}, "sites": [["Ag", "4a", 0.0837, 0.1243, 0.2022], ["C", "4a", 0.0165, 0.5849, 0.0159], ["C", "4a", 0.0366, 0.3214, 0.6702], ["C", "4a", 0.121, 0.6403, 0.8256], ["C", "4a", 0.1263, 0.9711, 0.3833], ["C", "4a", 0.2189, 0.4524, 0.0127], ["C", "4a", 0.2325, 0.3285, 0.0661], ["O", "4a", 0.0178, 0.5039, 0.854], ["O", "4a", 0.1614, 0.3599, 0.2918], ["N", "4a", 0.0591, 0.3361, 0.118], ["N", "4a", 0.1553, 0.0963, 0.4322], ["H", "4a", 0.0054, 0.1858, 0.5243], ["H", "4a", 0.1367, 0.3309, 0.6212], ["H", "4a", 0.1174, 0.7801, 0.5693], ["H", "4a", 0.1929, 0.3211, 0.7096], ["H", "4a", 0.1442, 0.5529, 0.47], ["S", "4a", 0.1552, 0.0276, 0.8138]], "relaxed_in": "r²SCAN+rVV10", "starting_structure": "a measured one from the Crystallography Open Database"}, "ground_state": {"method": "r²SCAN+rVV10", "program": "dft", "energy_above_hull_meV_per_atom": 267, "magnetic_order": "none"}, "notes_on_the_results": {"notes": ["By Löwdin's projections, N1's p orbital along the axis of Vzz holds 1.57 electrons, and the two across it 1.19 each on average; N2's p orbital along the axis of Vzz holds 1.61 electrons, and the two across it 1.16 each on average. These counts move charge from anions to cations, so they compare only between sites with like neighbours, and to about 0.03 electron. In our tests such counts followed large changes of a gradient, but not always those of about 10%.", "Where the asymmetry is near 1, Vzz's sign and axis say little.", "The remaining notes are on the crystal's structure and ground state.", "Its volume ends 5% smaller than in the measured structure from which it began. The calculation leaves out thermal and zero-point expansion."]}, "run_times": {"this_property": ["r²SCAN+rVV10 single point with electric field gradients (68 atoms, 72 k-points): 44 s on 16 vCPUs (AMD EPYC).", "r²SCAN+rVV10 single point (68 atoms, 72 k-points): 80 s on 16 vCPUs (Intel Xeon).", "Together these used 33 vCPU-minutes."]}}